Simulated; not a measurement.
{"formula": "Y2MnNpO8", "space_group": "C2/m", "property": "band gap", "method": {"name": "HSE06, without phonons or spin–orbit coupling, but for the values that name the coupling", "program": "dft", "known_error": "In our tests on 44 magnetic insulators of 3d metals, HSE06 missed the measured gap, mostly an edge of absorption, by 0.7 eV on average, and was usually too wide."}, "notes": ["Whether the gap is direct is judged in the zone of the magnetic cell, which is twice as large as the crystal's primitive cell and folds its bands.", "That is with the moments along c, and is only an estimate, since a magnet's band edges may be other states in the two methods.", "The remaining notes are on the crystal's structure and ground state.", "r²SCAN can choose the wrong magnetic order, or give one to a crystal that really has none."], "values": {"band_gap_eV": 2.41, "gap_type": "direct", "least_direct_gap_eV": 2.41, "band_gap_with_spin_orbit_eV": 2.35}, "structure": {"cell": {"a": 7.228, "b": 6.698, "c": 6.905, "beta": 95.85}, "sites": [["Y", "4i", 0.4646, 0, 0.2319], ["Mn", "2a", 0, 0, 0], ["Np", "2c", 0, 0, 0.5], ["O", "4g", 0, 0.2829, 0], ["O", "4h", 0, 0.2953, 0.5], ["O", "4i", 0.1572, 0, 0.2422], ["O", "4i", 0.2044, 0, 0.6929]], "relaxed_in": "r²SCAN", "starting_structure": "a calculated one from the Alexandria database"}, "ground_state": {"method": "r²SCAN", "program": "dft", "energy_above_hull_meV_per_atom": 165, "band_gap_eV": 0.67, "band_gap_with_spin_orbit_eV": 0.61, "magnetic_order": "antiferromagnetic"}, "notes_on_the_results": {"notes": ["The gap with spin–orbit coupling is HSE06's, less the 0.06 eV that the coupling takes from the gap in r²SCAN on this structure.", "The coupling changes the ground state's gap by at most a third, and on average narrows its direct gaps by under a third of the least one, so the bands are taken not to be inverted by it."]}, "run_times": {"this_property": ["HSE06 single point with band energies (24 atoms, 3×3×3 k-mesh, bands at 7 k-points, spin-polarised): 14 min on 16 vCPUs (Intel Xeon)."]}}